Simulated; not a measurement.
{"material": "PdSb on AlP(001)", "family": "metallic compounds on III–V and II–VI semiconductors", "design": {"semiconductor": "AlP", "face": "(001)", "contact": "PdSb"}, "name": "PdSb on AlP(001)", "semiconductor": "AlP", "semiconductor_face": "(001)", "contact": "PdSb", "contact_structure": "relaxed from COD 1538673", "contact_space_group": "P6_3/mmc", "spin": "none, so any magnetic order is left out", "terminating_element": null, "segregated_element": null, "method": "Periodic cells of alternating semiconductor and contact, each with two interfaces and its own orientation of the contact, which takes the strain. The learned potential PET-MAD chose each cell's endings and arrangement. Our DFT code then relaxed all but the semiconductor's middle in r²SCAN (PAW, 480 eV). A barrier joins r²SCAN's Fermi level to the bulk's HSE06 band edges through the electrostatic potential in that middle, with spin–orbit coupling in the valence edge. It and the interface energy are means of the cell's two interfaces. The interface energy is against the bulk semiconductor and the strained contact, whose strain energy is the learned potential's, at the chemical potentials given, which are in the middle of any range that is left free, and against the pure element for any added atoms. That with no reservoir has each cell at the potentials that favour it least, of those that the two crystals allow. A relaxation has settled once its forces are under 0.12 eV/Å and the next step promises under 0.03 eV, or once they are under 0.35 eV/Å and two steps have gained under 0.03 eV.", "check_against_measurements": {"summary": "This method failed its comparison with measurements on such contacts. Against 47 published barriers of cleanly laid contacts on III–V crystals, nearly all pure metals and two on an antimony-covered face, it was 0.30 eV off (root mean square), and 0.19 eV too low on average. The difference between two contacts on one crystal was 0.22 eV off, which is worse than the 0.17 eV of predicting none, though the difference between two semiconductors under one metal did beat that. These compounds, the ordered alloys and interface energies are unchecked. So these values are this method's, and aren't known to be a real contact's.", "properties": {}}, "notes": ["every interface is clean and at 0 K; the search lets the outer 3 to 4 Å of each crystal mix, which for a reactive metal can take up most or all of the contact, as that may be only 11 Å thick", "the search is short and can miss the lowest arrangement, and the barriers have no image lowering or band bending", "the k-mesh is shifted to leave out the zone's centre, so states at a band's very edge aren't sampled; a negative barrier means that the Fermi level lies in the band, and its size is rough", "VASP supplied the band edges' small steps from the k-mesh to the true extrema, and the spin–orbit shift"], "caution": "Some of these results are doubtful; see the notes after them.", "electron_barrier_eV": 0.85, "hole_barrier_eV": 1.41, "hse06_band_gap_eV": 2.26, "interface_energy_J_per_m2": 0.88, "interface_energy_with_no_reservoir_J_per_m2": 1.47, "values_are": "means over the cells", "cells_without_a_result": 0, "barrier_standard_error_eV": 0.08, "barrier_standard_error_is": "from the 0.14 eV by which such a contact's cells usually scatter", "chemical_potentials_against_the_elements_eV": {"Al": -0.75, "P": -0.75, "Pd": -0.44, "Sb": -0.44}, "cells": [{"contact_face": "(10-10)", "contact_strains_percent": [2.9, -5.8], "area_angstrom2": 89.8, "formula": "Al51P48Pd34Sb24", "electron_barrier_eV": 0.91, "hole_barrier_eV": 1.35, "interface_energy_J_per_m2": 0.83, "k_mesh": [4, 2, 1], "largest_force_eV_per_angstrom": 0.089, "relaxation_settled": true, "thickest_mixed_layer_angstrom": 1.8, "contact_atoms": 58, "contact_atoms_over_3.6_angstrom_from_the_semiconductors": 32, "structure_from_the_learned_potential": {"lattice_angstrom": [[7.738, 0.0, 0.0], [0.0, 11.608, 0.0], [0.432, 3.908, 34.824]], "species": ["Sb", "Sb", "Sb", "Sb", "Sb", "Sb", "Sb", "Sb", "Pd", "Pd", "Pd", "Pd", "Pd", "Pd", "Pd", "Pd", "Al", "Al", "Al", "Al", "P", "P", "P", "P", "P", "P", "Pd", "Al", "Al", "Al", "Al", "Al", "Al", "P", "P", "P", "P", "P", "P", "Al", "Al", "Al", "Al", "Al", "Al", "P", "P", "P", "P", "P", "P", "Al", "Al", "Al", "Al", "Al", "Al", "P", "P", "P", "P", "P", "P", "Al", "Al", "Al", "Al", "Al", "Al", "P", "P", "P", "P", "P", "P", "Al", "Al", "Al", "Al", "Al", "Al", "P", "P", "P", "P", "P", "P", "Al", "Al", "Al", "Al", "Al", "Al", "P", "P", "P", "P", "P", "P", "Al", "Al", "Al", "Al", "Al", "Al", "P", "P", "P", "P", "P", "P", "Al", "Pd", "Al", "Al", "Al", "Al", "Pd", "Pd", "Pd", "Pd", "Pd", "Pd", "Pd", "Pd", "Sb", "Sb", "Sb", "Sb", "Sb", "Sb", "Sb", "Sb", "Pd", "Pd", "Pd", "Pd", "Pd", "Pd", "Pd", "Pd", "Sb", "Sb", "Sb", "Sb", "Sb", "Sb", "Sb", "Sb", "Pd", "Pd", "Pd", "Pd", "Pd", "Pd", "Pd", "Pd"], "cartesian_positions_angstrom": [[3.451, 7.916, -14.934], [7.297, 7.882, -14.843], [7.271, 2.196, -14.598], [3.4, 2.216, -14.51], [5.45, 10.777, -13.689], [5.468, 4.843, -13.713], [1.577, 4.912, -13.69], [1.582, 10.801, -13.622], [3.512, 6.463, -12.677], [3.511, 9.239, -12.577], [7.316, 9.267, -12.495], [7.293, 6.42, -12.567], [5.517, 1.533, -12.4], [1.797, 1.493, -12.22], [7.501, 3.652, -12.133], [3.667, 3.769, -11.995], [1.547, 7.806, -11.882], [7.45, 0.144, -11.673], [3.691, -0.001, -11.528], [5.206, 7.736, -11.329], [3.856, 5.655, -10.411], [3.886, 2.082, -10.354], [7.755, 2.095, -10.341], [7.695, 5.289, -10.353], [3.902, 9.645, -10.181], [0.018, 10.01, -10.112], [7.453, 7.66, -10.101], [1.915, 5.723, -9.033], [5.787, 5.672, -8.998], [5.815, 1.974, -8.944], [1.954, 1.977, -8.948], [5.831, 9.72, -8.8], [1.972, 9.689, -8.823], [5.823, 7.673, -7.579], [1.905, 7.675, -7.584], [1.956, 0.052, -7.526], [1.942, 3.877, -7.534], [5.793, 0.067, -7.5], [5.788, 3.849, -7.499], [3.869, 0.019, -6.136], [3.857, 3.865, -6.148], [3.855, 7.72, -6.185], [0.01, 0.015, -6.154], [0.007, 3.869, -6.16], [-0.002, 7.724, -6.157], [3.869, 1.935, -4.788], [3.869, 5.804, -4.788], [3.869, 9.673, -4.788], [0.0, 1.935, -4.788], [0.0, 5.804, -4.788], [0.0, 9.673, -4.788], [5.804, 9.673, -3.42], [5.804, 1.935, -3.42], [5.804, 5.804, -3.42], [1.935, 9.673, -3.42], [1.935, 1.935, -3.42], [1.935, 5.804, -3.42], [5.804, 11.608, -2.052], [5.804, 3.869, -2.052], [5.804, 7.738, -2.052], [1.935, 11.608, -2.052], [1.935, 3.869, -2.052], [1.935, 7.738, -2.052], [0.0, 7.738, -0.684], [0.0, 0.0, -0.684], [0.0, 3.869, -0.684], [3.869, 7.738, -0.684], [3.869, 0.0, -0.684], [3.869, 3.869, -0.684], [0.0, 9.673, 0.684], [0.0, 1.935, 0.684], [0.0, 5.804, 0.684], [3.869, 9.673, 0.684], [3.869, 1.935, 0.684], [3.869, 5.804, 0.684], [1.935, 5.804, 2.052], [1.935, 9.673, 2.052], [1.935, 1.935, 2.052], [5.804, 5.804, 2.052], [5.804, 9.673, 2.052], [5.804, 1.935, 2.052], [1.935, 7.738, 3.42], [1.935, 11.608, 3.42], [1.935, 3.869, 3.42], [5.804, 7.738, 3.42], [5.804, 11.608, 3.42], [5.804, 3.869, 3.42], [3.869, 3.869, 4.788], [3.869, 7.738, 4.788], [3.869, 0.0, 4.788], [7.738, 3.869, 4.788], [7.738, 7.738, 4.788], [7.738, 0.0, 4.788], [3.871, 5.807, 6.205], [3.868, 9.661, 6.124], [3.868, 1.942, 6.176], [7.74, 5.806, 6.183], [7.738, 9.661, 6.135], [7.737, 1.946, 6.168], [5.791, 9.64, 7.473], [1.946, 9.642, 7.476], [1.929, 1.955, 7.547], [5.807, 1.955, 7.548], [5.822, 5.819, 7.579], [1.922, 5.819, 7.579], [1.895, 11.559, 8.821], [5.838, 11.555, 8.819], [5.818, 7.78, 8.95], [1.917, 3.88, 8.982], [5.821, 3.882, 8.982], [1.919, 7.78, 8.951], [3.867, 0.41, 10.016], [-0.004, 11.494, 10.151], [7.735, 8.925, 10.166], [3.869, 3.152, 10.308], [3.869, 8.414, 10.328], [7.736, 3.095, 10.348], [5.382, 10.288, 11.271], [2.345, 10.288, 11.263], [5.779, 4.431, 11.418], [1.954, 4.432, 11.415], [6.04, 7.478, 11.396], [1.687, 7.479, 11.394], [5.841, 1.601, 11.594], [1.865, 1.602, 11.597], [3.863, 6.068, 12.542], [7.734, 5.847, 12.706], [-0.014, 0.097, 12.774], [3.854, 0.254, 12.89], [5.783, 8.884, 13.688], [1.932, 8.881, 13.683], [5.784, 3.164, 13.802], [1.927, 3.16, 13.799], [7.727, 7.426, 15.05], [7.724, 1.678, 15.051], [3.857, 7.44, 14.987], [3.857, 1.719, 15.2], [7.73, 4.576, 15.162], [7.735, 10.299, 15.051], [3.85, 4.595, 15.099], [3.848, 10.32, 15.096], [1.939, 6.021, 16.436], [1.904, 0.209, 16.364], [5.775, 6.014, 16.42], [5.812, 0.186, 16.343], [7.744, 8.881, 17.418], [7.725, 3.202, 17.49], [3.867, 8.875, 17.419], [3.839, 3.212, 17.509], [5.807, 7.458, 18.732], [5.818, 1.671, 18.616], [1.95, 7.471, 18.758], [1.895, 1.673, 18.663], [5.757, 4.595, 18.901], [5.812, 10.337, 18.697], [1.904, 4.587, 18.921], [1.921, 10.349, 18.711]]}, "structure_relaxed_in_r2scan": {"lattice_angstrom": [[7.738, 0.0, 0.0], [0.0, 11.608, 0.0], [0.406, 4.016, 34.832]], "species": ["Sb", "Sb", "Sb", "Sb", "Sb", "Sb", "Sb", "Sb", "Pd", "Pd", "Pd", "Pd", "Pd", "Pd", "Pd", "Pd", "Al", "Al", "Al", "Al", "P", "P", "P", "P", "P", "P", "Pd", "Al", "Al", "Al", "Al", "Al", "Al", "P", "P", "P", "P", "P", "P", "Al", "Al", "Al", "Al", "Al", "Al", "P", "P", "P", "P", "P", "P", "Al", "Al", "Al", "Al", "Al", "Al", "P", "P", "P", "P", "P", "P", "Al", "Al", "Al", "Al", "Al", "Al", "P", "P", "P", "P", "P", "P", "Al", "Al", "Al", "Al", "Al", "Al", "P", "P", "P", "P", "P", "P", "Al", "Al", "Al", "Al", "Al", "Al", "P", "P", "P", "P", "P", "P", "Al", "Al", "Al", "Al", "Al", "Al", "P", "P", "P", "P", "P", "P", "Al", "Pd", "Al", "Al", "Al", "Al", "Pd", "Pd", "Pd", "Pd", "Pd", "Pd", "Pd", "Pd", "Sb", "Sb", "Sb", "Sb", "Sb", "Sb", "Sb", "Sb", "Pd", "Pd", "Pd", "Pd", "Pd", "Pd", "Pd", "Pd", "Sb", "Sb", "Sb", "Sb", "Sb", "Sb", "Sb", "Sb", "Pd", "Pd", "Pd", "Pd", "Pd", "Pd", "Pd", "Pd"], "cartesian_positions_angstrom": [[3.474, 7.883, -14.968], [7.32, 7.871, -14.926], [7.289, 2.162, -14.632], [3.413, 2.16, -14.554], [5.465, 10.802, -13.719], [5.464, 4.751, -13.774], [1.584, 4.852, -13.745], [1.597, 10.851, -13.652], [3.531, 6.422, -12.731], [3.514, 9.239, -12.638], [7.348, 9.266, -12.61], [7.276, 6.388, -12.695], [5.572, 1.514, -12.398], [1.837, 1.478, -12.195], [7.501, 3.679, -12.057], [3.68, 3.741, -11.999], [1.54, 7.76, -12.001], [7.492, 0.138, -11.646], [3.731, 0.015, -11.517], [5.166, 7.724, -11.359], [3.907, 5.648, -10.41], [3.841, 2.065, -10.323], [7.719, 2.085, -10.313], [7.728, 5.325, -10.345], [3.902, 9.661, -10.214], [0.012, 9.998, -10.125], [7.395, 7.667, -10.23], [1.965, 5.721, -9.033], [5.805, 5.683, -8.994], [5.777, 1.991, -8.926], [1.926, 1.989, -8.923], [5.825, 9.732, -8.817], [1.969, 9.699, -8.844], [5.821, 7.691, -7.579], [1.918, 7.684, -7.596], [1.941, 0.047, -7.525], [1.942, 3.889, -7.52], [5.778, 0.069, -7.501], [5.785, 3.865, -7.488], [3.856, 0.02, -6.139], [3.857, 3.867, -6.142], [3.862, 7.721, -6.188], [-0.003, 0.011, -6.158], [0.002, 3.872, -6.158], [0.003, 7.725, -6.173], [3.869, 1.935, -4.788], [3.869, 5.804, -4.788], [3.869, 9.673, -4.788], [0.0, 1.935, -4.788], [0.0, 5.804, -4.788], [0.0, 9.673, -4.788], [5.804, 9.673, -3.42], [5.804, 1.935, -3.42], [5.804, 5.804, -3.42], [1.935, 9.673, -3.42], [1.935, 1.935, -3.42], [1.935, 5.804, -3.42], [5.804, 11.608, -2.052], [5.804, 3.869, -2.052], [5.804, 7.738, -2.052], [1.935, 11.608, -2.052], [1.935, 3.869, -2.052], [1.935, 7.738, -2.052], [0.0, 7.738, -0.684], [0.0, 0.0, -0.684], [0.0, 3.869, -0.684], [3.869, 7.738, -0.684], [3.869, 0.0, -0.684], [3.869, 3.869, -0.684], [0.0, 9.673, 0.684], [0.0, 1.935, 0.684], [0.0, 5.804, 0.684], [3.869, 9.673, 0.684], [3.869, 1.935, 0.684], [3.869, 5.804, 0.684], [1.935, 5.804, 2.052], [1.935, 9.673, 2.052], [1.935, 1.935, 2.052], [5.804, 5.804, 2.052], [5.804, 9.673, 2.052], [5.804, 1.935, 2.052], [1.935, 7.738, 3.42], [1.935, 11.608, 3.42], [1.935, 3.869, 3.42], [5.804, 7.738, 3.42], [5.804, 11.608, 3.42], [5.804, 3.869, 3.42], [3.869, 3.869, 4.788], [3.869, 7.738, 4.788], [3.869, 0.0, 4.788], [7.738, 3.869, 4.788], [7.738, 7.738, 4.788], [7.738, 0.0, 4.788], [3.869, 5.807, 6.196], [3.868, 9.657, 6.116], [3.868, 1.938, 6.187], [7.738, 5.809, 6.184], [7.739, 9.66, 6.138], [7.743, 1.947, 6.16], [5.786, 9.638, 7.478], [1.952, 9.636, 7.481], [1.917, 1.949, 7.569], [5.826, 1.957, 7.556], [5.812, 5.823, 7.582], [1.926, 5.818, 7.584], [1.905, 11.544, 8.825], [5.837, 11.554, 8.803], [5.799, 7.783, 8.963], [1.896, 3.882, 8.984], [5.841, 3.888, 8.979], [1.93, 7.778, 8.96], [3.881, 0.384, 10.019], [-0.009, 11.365, 10.141], [7.733, 8.855, 10.115], [3.874, 3.086, 10.21], [3.864, 8.474, 10.336], [7.73, 3.259, 10.448], [5.39, 10.326, 11.377], [2.34, 10.332, 11.334], [5.62, 4.436, 11.447], [2.113, 4.425, 11.438], [5.998, 7.531, 11.442], [1.727, 7.538, 11.443], [6.002, 1.602, 11.598], [1.67, 1.601, 11.618], [3.857, 6.136, 12.604], [7.737, 5.787, 12.597], [-0.035, -0.042, 12.784], [3.844, 0.356, 12.876], [5.785, 8.868, 13.749], [1.933, 8.898, 13.73], [5.788, 3.133, 13.813], [1.92, 3.144, 13.814], [7.745, 7.433, 15.055], [7.72, 1.634, 15.032], [3.842, 7.448, 15.063], [3.855, 1.735, 15.236], [7.728, 4.583, 15.08], [7.726, 10.283, 15.114], [3.853, 4.598, 15.075], [3.862, 10.349, 15.043], [1.923, 6.018, 16.413], [1.906, 0.18, 16.314], [5.794, 6.02, 16.383], [5.799, 0.175, 16.31], [7.747, 8.915, 17.44], [7.733, 3.228, 17.412], [3.865, 8.906, 17.414], [3.85, 3.291, 17.482], [5.802, 7.494, 18.67], [5.806, 1.722, 18.524], [1.941, 7.504, 18.712], [1.921, 1.713, 18.548], [5.795, 4.629, 18.858], [5.799, 10.381, 18.716], [1.896, 4.616, 18.874], [1.942, 10.397, 18.707]]}}, {"contact_face": "(10-10)", "contact_strains_percent": [-0.1, -3.0], "area_angstrom2": 89.8, "formula": "Al55P48Pd40Sb32", "electron_barrier_eV": 0.8, "hole_barrier_eV": 1.46, "interface_energy_J_per_m2": 0.92, "rough_electron_barriers_at_the_semiconductors_upper_and_lower_faces_from_the_field_in_its_middle_eV": [0.74, 0.86], "k_mesh": [6, 2, 1], "largest_force_eV_per_angstrom": 0.085, "relaxation_settled": true, "thickest_mixed_layer_angstrom": 0.0, "contact_atoms": 72, "contact_atoms_over_3.6_angstrom_from_the_semiconductors": 48, "structure_from_the_learned_potential": {"lattice_angstrom": [[3.869, 3.869, 0.0], [-11.608, 11.608, 0.0], [-5.359, 4.835, 39.318]], "species": ["Sb", "Sb", "Sb", "Sb", "Sb", "Sb", "Sb", "Sb", "Pd", "Pd", "Pd", "Pd", "Pd", "Pd", "Pd", "Pd", "Al", "Al", "Al", "Al", "Al", "Al", "P", "P", "P", "P", "P", "P", "Al", "Al", "Al", "Al", "Al", "Al", "P", "P", "P", "P", "P", "P", "Al", "Al", "Al", "Al", "Al", "Al", "P", "P", "P", "P", "P", "P", "Al", "Al", "Al", "Al", "Al", "Al", "P", "P", "P", "P", "P", "P", "Al", "Al", "Al", "Al", "Al", "Al", "P", "P", "P", "P", "P", "P", "Al", "Al", "Al", "Al", "Al", "Al", "P", "P", "P", "P", "P", "P", "Al", "Al", "Al", "Al", "Al", "Al", "P", "P", "P", "P", "P", "P", "Al", "Al", "Al", "Al", "Al", "Al", "P", "P", "P", "P", "P", "P", "Al", "Al", "Al", "Al", "Al", "Al", "Al", "Pd", "Pd", "Pd", "Pd", "Pd", "Pd", "Pd", "Pd", "Sb", "Sb", "Sb", "Sb", "Sb", "Sb", "Sb", "Sb", "Pd", "Pd", "Pd", "Pd", "Pd", "Pd", "Pd", "Pd", "Sb", "Sb", "Sb", "Sb", "Sb", "Sb", "Sb", "Sb", "Pd", "Pd", "Pd", "Pd", "Pd", "Pd", "Pd", "Pd", "Sb", "Sb", "Sb", "Sb", "Sb", "Sb", "Sb", "Sb", "Pd", "Pd", "Pd", "Pd", "Pd", "Pd", "Pd", "Pd"], "cartesian_positions_angstrom": [[-1.929, 6.237, -15.658], [-7.641, 12.202, -15.356], [-4.58, 9.326, -15.336], [0.753, 3.122, -15.387], [-10.897, 11.628, -14.133], [-2.528, 2.695, -14.262], [-5.081, 5.942, -14.258], [-8.027, 9.201, -14.158], [-5.963, 11.147, -13.443], [1.972, 4.216, -13.32], [-1.275, 7.35, -13.277], [-5.808, 8.198, -13.127], [-3.439, 9.616, -12.877], [-2.696, 5.039, -13.209], [-0.103, 2.439, -12.857], [-9.822, 9.958, -12.305], [-0.339, 4.874, -12.299], [-3.494, 7.355, -11.955], [-7.728, 11.454, -11.773], [-4.152, 11.607, -11.619], [3.653, 3.892, -11.498], [-0.029, 7.845, -11.282], [-0.013, 2.064, -10.404], [-3.839, 9.567, -10.377], [-7.76, 13.427, -10.365], [-7.779, 9.637, -10.241], [-3.86, 5.938, -10.091], [0.029, 5.816, -10.157], [-5.756, 9.625, -8.957], [1.869, 1.93, -8.982], [-1.848, 1.933, -8.917], [-2.005, 9.718, -8.87], [-5.851, 13.523, -8.888], [-1.9, 5.827, -8.787], [-9.697, 11.618, -7.568], [1.965, 3.846, -7.566], [-5.815, 11.569, -7.563], [-5.83, 7.764, -7.506], [-1.926, 7.787, -7.486], [-1.912, 3.846, -7.505], [-3.897, 11.613, -6.153], [-7.75, 11.601, -6.177], [-3.852, 3.874, -6.139], [-3.877, 7.74, -6.146], [-0.001, -0.003, -6.158], [0.032, 3.868, -6.16], [-7.738, 9.673, -4.788], [-7.738, 13.542, -4.788], [-3.869, 5.804, -4.788], [-3.869, 9.673, -4.788], [0.0, 1.935, -4.788], [0.0, 5.804, -4.788], [-1.935, 9.673, -3.42], [-5.804, 9.673, -3.42], [1.935, 5.804, -3.42], [-1.935, 5.804, -3.42], [-5.804, 13.542, -3.42], [-9.673, 13.542, -3.42], [-5.804, 7.738, -2.052], [-5.804, 11.608, -2.052], [-1.935, 3.869, -2.052], [-1.935, 7.738, -2.052], [-9.673, 11.608, -2.052], [1.935, 3.869, -2.052], [-3.869, 3.869, -0.684], [-3.869, 7.738, -0.684], [0.0, 0.0, -0.684], [0.0, 3.869, -0.684], [-7.738, 7.738, -0.684], [-7.738, 11.608, -0.684], [-3.869, 5.804, 0.684], [-3.869, 9.673, 0.684], [0.0, 1.935, 0.684], [0.0, 5.804, 0.684], [-7.738, 9.673, 0.684], [-7.738, 13.542, 0.684], [1.935, 5.804, 2.052], [-1.935, 5.804, 2.052], [-5.804, 13.542, 2.052], [1.935, 1.935, 2.052], [-5.804, 5.804, 2.052], [-5.804, 9.673, 2.052], [-1.935, 3.869, 3.42], [-1.935, 7.738, 3.42], [-9.673, 11.608, 3.42], [1.935, 3.869, 3.42], [-5.804, 7.738, 3.42], [-5.804, 11.608, 3.42], [0.0, 0.0, 4.788], [0.0, 3.869, 4.788], [-7.738, 7.738, 4.788], [-7.738, 11.608, 4.788], [-3.869, 3.869, 4.788], [-3.869, 7.738, 4.788], [-0.031, 1.952, 6.195], [0.032, 5.785, 6.195], [-7.738, 9.673, 6.142], [-7.774, 13.53, 6.167], [-3.835, 5.814, 6.164], [-3.874, 9.674, 6.142], [-5.794, 5.844, 7.473], [-5.815, 13.501, 7.479], [-5.806, 9.675, 7.509], [-1.905, 5.764, 7.547], [1.904, 1.973, 7.551], [1.936, 5.801, 7.632], [-1.871, 7.769, 8.798], [-9.744, 11.575, 8.806], [-5.953, 7.748, 8.904], [-5.647, 11.599, 8.917], [2.048, 3.84, 9.039], [-2.038, 3.896, 9.036], [-7.733, 11.182, 9.838], [-3.877, 8.147, 9.849], [0.004, 3.876, 10.215], [-7.718, 7.721, 10.675], [-1.921, 1.933, 10.863], [-1.139, 8.456, 10.974], [-10.444, 10.861, 10.988], [2.621, 3.342, 11.449], [-2.597, 4.397, 11.442], [-6.396, 12.24, 11.614], [-5.162, 7.063, 11.657], [-0.336, 6.054, 11.758], [0.37, 1.677, 11.742], [-8.136, 9.991, 11.888], [-3.444, 9.334, 11.892], [-8.778, 12.565, 12.816], [-2.781, 6.769, 12.84], [-5.793, 9.649, 12.952], [0.013, 3.86, 13.101], [3.299, 4.246, 14.02], [-3.271, 3.491, 14.028], [-5.401, 12.947, 14.175], [-6.19, 6.368, 14.19], [-9.757, 11.579, 15.316], [-0.964, 2.9, 15.413], [-3.77, 5.843, 15.317], [-6.778, 8.707, 15.39], [-7.808, 13.488, 15.303], [0.995, 4.859, 15.398], [-1.834, 7.767, 15.337], [-4.823, 10.604, 15.387], [-7.318, 11.098, 16.568], [1.444, 2.399, 16.611], [-1.392, 5.367, 16.632], [-4.288, 8.215, 16.591], [-10.683, 10.623, 17.728], [-1.94, 1.948, 17.792], [-4.778, 4.846, 17.742], [-7.73, 7.711, 17.777], [0.476, 1.448, 18.993], [-2.389, 4.36, 19.005], [-5.298, 7.241, 19.002], [-8.259, 10.158, 18.991], [2.405, 3.398, 19.04], [-0.484, 6.324, 19.077], [-3.34, 9.154, 18.997], [-6.294, 12.059, 18.954], [-8.724, 12.57, 20.211], [0.017, 3.888, 20.266], [-2.88, 6.786, 20.314], [-5.798, 9.65, 20.197], [-0.527, 0.541, 21.44], [-3.416, 3.343, 21.459], [-6.262, 6.233, 21.408], [-9.2, 9.175, 21.369], [-0.939, 3.031, 22.584], [-3.806, 5.698, 22.624], [-6.868, 8.64, 22.606], [-9.735, 11.736, 22.606], [1.016, 4.939, 22.876], [-2.046, 7.819, 22.866], [-4.831, 10.486, 22.59], [-7.658, 13.541, 22.583]]}, "structure_relaxed_in_r2scan": {"lattice_angstrom": [[3.869, 3.869, 0.0], [-11.608, 11.608, 0.0], [-5.343, 4.859, 39.218]], "species": ["Sb", "Sb", "Sb", "Sb", "Sb", "Sb", "Sb", "Sb", "Pd", "Pd", "Pd", "Pd", "Pd", "Pd", "Pd", "Pd", "Al", "Al", "Al", "Al", "Al", "Al", "P", "P", "P", "P", "P", "P", "Al", "Al", "Al", "Al", "Al", "Al", "P", "P", "P", "P", "P", "P", "Al", "Al", "Al", "Al", "Al", "Al", "P", "P", "P", "P", "P", "P", "Al", "Al", "Al", "Al", "Al", "Al", "P", "P", "P", "P", "P", "P", "Al", "Al", "Al", "Al", "Al", "Al", "P", "P", "P", "P", "P", "P", "Al", "Al", "Al", "Al", "Al", "Al", "P", "P", "P", "P", "P", "P", "Al", "Al", "Al", "Al", "Al", "Al", "P", "P", "P", "P", "P", "P", "Al", "Al", "Al", "Al", "Al", "Al", "P", "P", "P", "P", "P", "P", "Al", "Al", "Al", "Al", "Al", "Al", "Al", "Pd", "Pd", "Pd", "Pd", "Pd", "Pd", "Pd", "Pd", "Sb", "Sb", "Sb", "Sb", "Sb", "Sb", "Sb", "Sb", "Pd", "Pd", "Pd", "Pd", "Pd", "Pd", "Pd", "Pd", "Sb", "Sb", "Sb", "Sb", "Sb", "Sb", "Sb", "Sb", "Pd", "Pd", "Pd", "Pd", "Pd", "Pd", "Pd", "Pd", "Sb", "Sb", "Sb", "Sb", "Sb", "Sb", "Sb", "Sb", "Pd", "Pd", "Pd", "Pd", "Pd", "Pd", "Pd", "Pd"], "cartesian_positions_angstrom": [[-1.932, 6.203, -15.646], [-7.629, 12.229, -15.35], [-4.667, 9.267, -15.398], [0.708, 3.152, -15.455], [-10.877, 11.746, -14.098], [-2.613, 2.643, -14.314], [-5.03, 5.916, -14.231], [-8.059, 9.218, -14.128], [-5.94, 11.148, -13.379], [1.975, 4.137, -13.404], [-1.272, 7.321, -13.259], [-5.803, 8.166, -13.133], [-3.472, 9.62, -12.962], [-2.626, 4.976, -13.199], [-0.274, 2.495, -12.88], [-9.89, 10.014, -12.316], [-0.248, 4.875, -12.257], [-3.515, 7.393, -11.924], [-7.764, 11.441, -11.758], [-4.058, 11.593, -11.603], [3.575, 3.896, -11.499], [-0.013, 7.839, -11.284], [-0.003, 2.052, -10.41], [-3.846, 9.555, -10.367], [-7.746, 13.424, -10.37], [-7.773, 9.625, -10.225], [-3.866, 5.941, -10.093], [0.056, 5.826, -10.126], [-5.76, 9.623, -8.957], [1.876, 1.939, -8.999], [-1.816, 1.937, -8.904], [-2.005, 9.714, -8.872], [-5.848, 13.515, -8.882], [-1.902, 5.828, -8.803], [-9.692, 11.622, -7.575], [1.971, 3.844, -7.56], [-5.814, 11.564, -7.554], [-5.827, 7.76, -7.5], [-1.928, 7.78, -7.487], [-1.906, 3.856, -7.501], [-3.895, 11.613, -6.155], [-7.752, 11.6, -6.181], [-3.851, 3.874, -6.147], [-3.876, 7.738, -6.15], [0.005, -0.003, -6.164], [0.037, 3.87, -6.164], [-7.738, 9.673, -4.788], [-7.738, 13.542, -4.788], [-3.869, 5.804, -4.788], [-3.869, 9.673, -4.788], [0.0, 1.935, -4.788], [0.0, 5.804, -4.788], [-1.935, 9.673, -3.42], [-5.804, 9.673, -3.42], [1.935, 5.804, -3.42], [-1.935, 5.804, -3.42], [-5.804, 13.542, -3.42], [-9.673, 13.542, -3.42], [-5.804, 7.738, -2.052], [-5.804, 11.608, -2.052], [-1.935, 3.869, -2.052], [-1.935, 7.738, -2.052], [-9.673, 11.608, -2.052], [1.935, 3.869, -2.052], [-3.869, 3.869, -0.684], [-3.869, 7.738, -0.684], [0.0, 0.0, -0.684], [0.0, 3.869, -0.684], [-7.738, 7.738, -0.684], [-7.738, 11.608, -0.684], [-3.869, 5.804, 0.684], [-3.869, 9.673, 0.684], [0.0, 1.935, 0.684], [0.0, 5.804, 0.684], [-7.738, 9.673, 0.684], [-7.738, 13.542, 0.684], [1.935, 5.804, 2.052], [-1.935, 5.804, 2.052], [-5.804, 13.542, 2.052], [1.935, 1.935, 2.052], [-5.804, 5.804, 2.052], [-5.804, 9.673, 2.052], [-1.935, 3.869, 3.42], [-1.935, 7.738, 3.42], [-9.673, 11.608, 3.42], [1.935, 3.869, 3.42], [-5.804, 7.738, 3.42], [-5.804, 11.608, 3.42], [0.0, 0.0, 4.788], [0.0, 3.869, 4.788], [-7.738, 7.738, 4.788], [-7.738, 11.608, 4.788], [-3.869, 3.869, 4.788], [-3.869, 7.738, 4.788], [-0.023, 1.947, 6.19], [0.03, 5.791, 6.192], [-7.747, 9.677, 6.124], [-7.766, 13.534, 6.17], [-3.839, 5.81, 6.17], [-3.862, 9.671, 6.124], [-5.804, 5.847, 7.499], [-5.805, 13.496, 7.5], [-5.804, 9.677, 7.468], [-1.904, 5.77, 7.564], [1.91, 1.967, 7.564], [1.94, 5.803, 7.635], [-1.911, 7.772, 8.831], [-9.705, 11.569, 8.831], [-5.978, 7.79, 8.86], [-5.629, 11.563, 8.879], [2.038, 3.85, 9.04], [-2.019, 3.884, 9.039], [-7.687, 11.219, 9.9], [-3.932, 8.091, 9.916], [0.011, 3.872, 10.236], [-7.718, 7.726, 10.632], [-1.92, 1.93, 10.849], [-1.133, 8.47, 10.983], [-10.447, 10.862, 10.997], [2.615, 3.347, 11.469], [-2.585, 4.381, 11.469], [-6.452, 12.284, 11.75], [-5.085, 7.022, 11.814], [-0.321, 6.035, 11.768], [0.356, 1.689, 11.759], [-8.147, 9.978, 11.923], [-3.424, 9.361, 11.913], [-8.843, 12.56, 12.87], [-2.698, 6.782, 12.891], [-5.786, 9.645, 12.942], [-0.011, 3.851, 13.116], [3.302, 4.268, 14.05], [-3.261, 3.48, 14.052], [-5.402, 12.95, 14.24], [-6.205, 6.356, 14.262], [-9.74, 11.587, 15.33], [-0.947, 2.885, 15.448], [-3.767, 5.818, 15.344], [-6.815, 8.734, 15.397], [-7.802, 13.512, 15.347], [0.978, 4.874, 15.381], [-1.85, 7.766, 15.358], [-4.793, 10.565, 15.402], [-7.328, 11.108, 16.558], [1.445, 2.41, 16.606], [-1.382, 5.368, 16.626], [-4.302, 8.179, 16.568], [-10.665, 10.66, 17.713], [-1.961, 1.937, 17.789], [-4.776, 4.819, 17.723], [-7.739, 7.716, 17.783], [0.473, 1.453, 18.986], [-2.41, 4.362, 18.976], [-5.272, 7.22, 18.941], [-8.259, 10.159, 18.973], [2.405, 3.393, 18.999], [-0.477, 6.29, 19.069], [-3.332, 9.157, 18.941], [-6.321, 12.086, 18.904], [-8.709, 12.591, 20.175], [0.008, 3.861, 20.249], [-2.85, 6.821, 20.278], [-5.798, 9.635, 20.089], [-0.527, 0.521, 21.403], [-3.442, 3.341, 21.431], [-6.235, 6.244, 21.335], [-9.23, 9.177, 21.309], [-0.955, 2.999, 22.56], [-3.764, 5.715, 22.536], [-6.892, 8.664, 22.477], [-9.712, 11.695, 22.509], [0.995, 4.911, 22.741], [-2.068, 7.91, 22.916], [-4.828, 10.485, 22.438], [-7.656, 13.529, 22.58]]}}, {"contact_face": "(10-11)", "contact_strains_percent": [0.5, -4.9], "area_angstrom2": 104.8, "formula": "Al60P56Pd37Sb32", "electron_barrier_eV": 0.84, "hole_barrier_eV": 1.42, "interface_energy_J_per_m2": 0.89, "rough_electron_barriers_at_the_semiconductors_upper_and_lower_faces_from_the_field_in_its_middle_eV": [1.05, 0.63], "k_mesh": [4, 2, 1], "largest_force_eV_per_angstrom": 0.057, "relaxation_settled": true, "thickest_mixed_layer_angstrom": 0.1, "contact_atoms": 69, "contact_atoms_over_3.6_angstrom_from_the_semiconductors": 36, "structure_from_the_learned_potential": {"lattice_angstrom": [[3.869, 7.738, 0.0], [-11.608, 3.869, 0.0], [-4.23, -2.594, 35.874]], "species": ["Pd", "Pd", "Pd", "Pd", "Sb", "Sb", "Sb", "Sb", "Pd", "Pd", "Pd", "Pd", "Sb", "Sb", "Sb", "Sb", "Pd", "Pd", "Pd", "Pd", "Al", "Pd", "Al", "Al", "Al", "Al", "Al", "P", "P", "P", "P", "P", "P", "P", "Al", "Al", "Al", "Al", "Al", "Al", "Al", "P", "P", "P", "P", "P", "P", "P", "Al", "Al", "Al", "Al", "Al", "Al", "Al", "P", "P", "P", "P", "P", "P", "P", "Al", "Al", "Al", "Al", "Al", "Al", "Al", "P", "P", "P", "P", "P", "P", "P", "Al", "Al", "Al", "Al", "Al", "Al", "Al", "P", "P", "P", "P", "P", "P", "P", "Al", "Al", "Al", "Al", "Al", "Al", "Al", "P", "P", "P", "P", "P", "P", "P", "Al", "Al", "Al", "Al", "Al", "Al", "Al", "P", "P", "P", "P", "P", "P", "P", "Al", "Al", "Al", "Al", "Al", "Al", "Al", "P", "P", "P", "P", "P", "P", "P", "Al", "Al", "Al", "Al", "Al", "Pd", "Pd", "Pd", "Pd", "Pd", "Sb", "Sb", "Sb", "Sb", "Pd", "Pd", "Pd", "Sb", "Sb", "Sb", "Sb", "Pd", "Pd", "Pd", "Pd", "Sb", "Sb", "Sb", "Sb", "Pd", "Pd", "Pd", "Pd", "Sb", "Sb", "Sb", "Sb", "Pd", "Pd", "Pd", "Pd", "Sb", "Sb", "Sb", "Sb", "Pd", "Pd", "Pd", "Pd", "Sb", "Sb", "Sb", "Sb"], "cartesian_positions_angstrom": [[0.602, 3.963, -15.605], [-3.289, 9.784, -15.59], [-7.008, 8.722, -15.543], [-3.207, 2.956, -15.511], [-10.21, 5.462, -14.446], [1.512, 8.405, -14.225], [-2.458, 7.645, -14.049], [-6.235, 6.652, -13.955], [-7.742, 4.384, -14.043], [-7.74, 11.005, -14.023], [-0.118, 6.319, -13.996], [-3.851, 5.363, -13.923], [2.33, 4.934, -13.763], [-5.339, 9.828, -13.661], [-5.396, 3.119, -13.688], [-1.44, 3.909, -13.595], [-8.802, 6.54, -12.442], [-4.612, 7.855, -11.842], [-1.924, 1.774, -11.777], [-2.01, 6.077, -11.794], [0.125, 7.668, -11.78], [-1.962, 9.032, -11.712], [-7.622, 3.902, -11.656], [3.702, 7.675, -11.676], [0.564, 3.713, -11.628], [-3.76, 4.021, -11.612], [-7.002, 7.802, -11.33], [-3.994, 9.686, -10.351], [-3.995, 5.989, -10.335], [0.101, 5.719, -10.34], [-3.892, 2.011, -10.297], [0.099, 1.844, -10.229], [-7.746, 5.789, -10.212], [-7.726, 9.72, -10.192], [-1.956, 5.835, -9.012], [-2.035, 9.647, -8.952], [-1.919, 1.916, -8.908], [1.943, 5.79, -8.844], [-5.804, 9.731, -8.834], [-5.792, 5.804, -8.84], [-9.632, 5.772, -8.793], [-1.946, 3.896, -7.605], [-1.927, 7.728, -7.58], [-5.802, 3.836, -7.549], [1.925, 7.741, -7.524], [-5.801, 7.757, -7.516], [1.929, 3.864, -7.492], [-9.655, 3.87, -7.441], [-0.015, 0.001, -6.131], [-0.034, 3.873, -6.16], [-7.706, 3.868, -6.124], [-7.73, 7.741, -6.134], [-0.017, 7.741, -6.158], [-3.855, 3.865, -6.171], [-3.85, 7.737, -6.16], [0.0, 1.935, -4.788], [0.0, 5.804, -4.788], [-7.738, 5.804, -4.788], [-7.738, 9.673, -4.788], [-3.869, 1.935, -4.788], [-3.869, 5.804, -4.788], [-3.869, 9.673, -4.788], [-5.804, 9.673, -3.42], [-9.673, 5.804, -3.42], [-1.935, 9.673, -3.42], [-5.804, 5.804, -3.42], [1.935, 5.804, -3.42], [-1.935, 1.935, -3.42], [-1.935, 5.804, -3.42], [-9.673, 3.869, -2.052], [1.935, 3.869, -2.052], [-5.804, 3.869, -2.052], [-5.804, 7.738, -2.052], [1.935, 7.738, -2.052], [-1.935, 3.869, -2.052], [-1.935, 7.738, -2.052], [-3.869, 7.738, -0.684], [-7.738, 3.869, -0.684], [0.0, 7.738, -0.684], [-3.869, 3.869, -0.684], [-7.738, 7.738, -0.684], [0.0, 0.0, -0.684], [0.0, 3.869, -0.684], [-3.869, 9.673, 0.684], [-7.738, 5.804, 0.684], [-3.869, 1.935, 0.684], [-3.869, 5.804, 0.684], [-7.738, 9.673, 0.684], [0.0, 1.935, 0.684], [0.0, 5.804, 0.684], [-1.935, 5.804, 2.052], [-5.804, 1.935, 2.052], [1.935, 5.804, 2.052], [-1.935, 1.935, 2.052], [-5.804, 5.804, 2.052], [-5.804, 9.673, 2.052], [-9.673, 5.804, 2.052], [-1.935, 7.738, 3.42], [-5.804, 3.869, 3.42], [1.935, 7.738, 3.42], [-1.935, 3.869, 3.42], [-5.804, 7.738, 3.42], [-9.673, 3.869, 3.42], [1.935, 3.869, 3.42], [0.0, 3.869, 4.788], [0.0, 7.738, 4.788], [-7.738, 7.738, 4.788], [0.0, 0.0, 4.788], [-3.869, 3.869, 4.788], [-3.869, 7.738, 4.788], [-7.738, 3.869, 4.788], [0.001, 5.813, 6.191], [-3.908, 1.926, 6.138], [-7.806, 9.68, 6.183], [0.035, 1.926, 6.117], [-3.818, 5.81, 6.189], [-3.885, 9.675, 6.172], [-7.696, 5.799, 6.137], [-1.926, 1.902, 7.42], [-9.629, 5.802, 7.476], [-5.854, 9.716, 7.5], [-5.769, 5.802, 7.513], [-1.952, 9.593, 7.553], [-1.895, 5.843, 7.614], [1.89, 5.881, 7.638], [-1.916, 3.783, 8.818], [-5.85, 7.767, 8.85], [1.858, 3.829, 8.903], [-9.729, 3.903, 8.873], [-5.787, 3.855, 8.915], [1.885, 7.887, 8.963], [-1.836, 7.75, 9.062], [-3.797, 3.02, 10.015], [-0.071, 3.037, 10.09], [-7.793, 7.539, 10.188], [-7.801, 3.727, 10.224], [-3.924, 7.615, 10.234], [-0.002, 0.449, 10.234], [0.077, 8.214, 10.522], [-4.923, 5.222, 10.979], [-7.577, 5.738, 11.799], [-4.077, 9.343, 12.025], [1.082, 5.734, 12.092], [-6.526, 10.578, 12.127], [-2.606, 5.15, 12.184], [-1.65, 1.037, 12.23], [-0.525, 3.495, 12.491], [-3.736, 2.667, 12.495], [-8.064, 8.432, 12.52], [-6.368, 3.575, 12.681], [-1.628, 8.183, 12.66], [-5.556, 7.276, 12.818], [-9.748, 6.336, 13.014], [-8.749, 3.936, 14.002], [2.823, 6.84, 14.026], [-4.58, 4.977, 14.105], [-0.782, 5.901, 14.122], [-3.927, 2.651, 15.349], [-4.045, 9.48, 15.381], [-0.167, 3.636, 15.42], [-7.921, 8.49, 15.376], [-1.613, 8.24, 15.477], [-5.437, 7.209, 15.628], [-1.51, 1.373, 15.7], [-9.322, 6.2, 15.711], [0.843, 6.957, 15.938], [-2.943, 5.959, 15.95], [-10.776, 3.907, 15.854], [-6.881, 4.964, 15.921], [-2.27, 3.618, 17.253], [-6.12, 2.706, 17.179], [1.631, 4.621, 17.216], [-6.084, 9.44, 17.236], [-1.538, 8.172, 18.406], [-5.339, 7.166, 18.477], [-1.477, 1.353, 18.509], [-9.204, 6.169, 18.465], [-2.898, 5.916, 18.705], [-6.775, 4.94, 18.766], [0.881, 6.883, 18.678], [-10.67, 3.959, 18.671], [-0.446, 4.552, 19.034], [-4.369, 3.688, 19.089], [-8.253, 9.5, 19.054], [-4.342, 10.437, 19.131]]}, "structure_relaxed_in_r2scan": {"lattice_angstrom": [[3.869, 7.738, 0.0], [-11.608, 3.869, 0.0], [-4.191, -2.613, 35.821]], "species": ["Pd", "Pd", "Pd", "Pd", "Sb", "Sb", "Sb", "Sb", "Pd", "Pd", "Pd", "Pd", "Sb", "Sb", "Sb", "Sb", "Pd", "Pd", "Pd", "Pd", "Al", "Pd", "Al", "Al", "Al", "Al", "Al", "P", "P", "P", "P", "P", "P", "P", "Al", "Al", "Al", "Al", "Al", "Al", "Al", "P", "P", "P", "P", "P", "P", "P", "Al", "Al", "Al", "Al", "Al", "Al", "Al", "P", "P", "P", "P", "P", "P", "P", "Al", "Al", "Al", "Al", "Al", "Al", "Al", "P", "P", "P", "P", "P", "P", "P", "Al", "Al", "Al", "Al", "Al", "Al", "Al", "P", "P", "P", "P", "P", "P", "P", "Al", "Al", "Al", "Al", "Al", "Al", "Al", "P", "P", "P", "P", "P", "P", "P", "Al", "Al", "Al", "Al", "Al", "Al", "Al", "P", "P", "P", "P", "P", "P", "P", "Al", "Al", "Al", "Al", "Al", "Al", "Al", "P", "P", "P", "P", "P", "P", "P", "Al", "Al", "Al", "Al", "Al", "Pd", "Pd", "Pd", "Pd", "Pd", "Sb", "Sb", "Sb", "Sb", "Pd", "Pd", "Pd", "Sb", "Sb", "Sb", "Sb", "Pd", "Pd", "Pd", "Pd", "Sb", "Sb", "Sb", "Sb", "Pd", "Pd", "Pd", "Pd", "Sb", "Sb", "Sb", "Sb", "Pd", "Pd", "Pd", "Pd", "Sb", "Sb", "Sb", "Sb", "Pd", "Pd", "Pd", "Pd", "Sb", "Sb", "Sb", "Sb"], "cartesian_positions_angstrom": [[0.592, 3.975, -15.604], [-3.266, 9.822, -15.597], [-6.987, 8.722, -15.538], [-3.239, 2.97, -15.482], [-10.189, 5.477, -14.432], [1.494, 8.398, -14.234], [-2.469, 7.675, -14.024], [-6.2, 6.659, -13.93], [-7.706, 4.405, -14.048], [-7.733, 11.025, -14.056], [-0.162, 6.319, -14.039], [-3.802, 5.366, -13.973], [2.362, 4.967, -13.806], [-5.338, 9.848, -13.647], [-5.39, 3.125, -13.669], [-1.388, 3.882, -13.601], [-8.785, 6.573, -12.461], [-4.631, 7.864, -11.855], [-1.936, 1.707, -11.782], [-2.007, 6.012, -11.801], [0.14, 7.625, -11.798], [-1.936, 8.969, -11.689], [-7.728, 3.948, -11.653], [3.74, 7.658, -11.686], [0.603, 3.675, -11.63], [-3.76, 4.037, -11.626], [-7.009, 7.818, -11.318], [-3.982, 9.719, -10.365], [-4.007, 5.992, -10.342], [0.117, 5.688, -10.357], [-3.892, 2.03, -10.311], [0.079, 1.834, -10.226], [-7.766, 5.811, -10.2], [-7.725, 9.726, -10.168], [-1.961, 5.828, -9.035], [-2.03, 9.666, -8.963], [-1.936, 1.912, -8.906], [1.937, 5.792, -8.843], [-5.785, 9.733, -8.842], [-5.8, 5.804, -8.852], [-9.654, 5.772, -8.794], [-1.946, 3.898, -7.606], [-1.927, 7.73, -7.595], [-5.806, 3.844, -7.545], [1.924, 7.742, -7.519], [-5.801, 7.758, -7.518], [1.924, 3.865, -7.49], [-9.657, 3.871, -7.439], [-0.016, -0.0, -6.137], [-0.035, 3.873, -6.167], [-7.708, 3.869, -6.13], [-7.731, 7.74, -6.145], [-0.021, 7.741, -6.167], [-3.859, 3.866, -6.18], [-3.85, 7.735, -6.173], [0.0, 1.935, -4.788], [0.0, 5.804, -4.788], [-7.738, 5.804, -4.788], [-7.738, 9.673, -4.788], [-3.869, 1.935, -4.788], [-3.869, 5.804, -4.788], [-3.869, 9.673, -4.788], [-5.804, 9.673, -3.42], [-9.673, 5.804, -3.42], [-1.935, 9.673, -3.42], [-5.804, 5.804, -3.42], [1.935, 5.804, -3.42], [-1.935, 1.935, -3.42], [-1.935, 5.804, -3.42], [-9.673, 3.869, -2.052], [1.935, 3.869, -2.052], [-5.804, 3.869, -2.052], [-5.804, 7.738, -2.052], [1.935, 7.738, -2.052], [-1.935, 3.869, -2.052], [-1.935, 7.738, -2.052], [-3.869, 7.738, -0.684], [-7.738, 3.869, -0.684], [0.0, 7.738, -0.684], [-3.869, 3.869, -0.684], [-7.738, 7.738, -0.684], [0.0, 0.0, -0.684], [0.0, 3.869, -0.684], [-3.869, 9.673, 0.684], [-7.738, 5.804, 0.684], [-3.869, 1.935, 0.684], [-3.869, 5.804, 0.684], [-7.738, 9.673, 0.684], [0.0, 1.935, 0.684], [0.0, 5.804, 0.684], [-1.935, 5.804, 2.052], [-5.804, 1.935, 2.052], [1.935, 5.804, 2.052], [-1.935, 1.935, 2.052], [-5.804, 5.804, 2.052], [-5.804, 9.673, 2.052], [-9.673, 5.804, 2.052], [-1.935, 7.738, 3.42], [-5.804, 3.869, 3.42], [1.935, 7.738, 3.42], [-1.935, 3.869, 3.42], [-5.804, 7.738, 3.42], [-9.673, 3.869, 3.42], [1.935, 3.869, 3.42], [0.0, 3.869, 4.788], [0.0, 7.738, 4.788], [-7.738, 7.738, 4.788], [0.0, 0.0, 4.788], [-3.869, 3.869, 4.788], [-3.869, 7.738, 4.788], [-7.738, 3.869, 4.788], [-0.01, 5.816, 6.192], [-3.917, 1.926, 6.13], [-7.808, 9.683, 6.182], [0.033, 1.926, 6.11], [-3.828, 5.811, 6.19], [-3.88, 9.674, 6.168], [-7.703, 5.802, 6.133], [-1.934, 1.91, 7.404], [-9.639, 5.798, 7.478], [-5.849, 9.713, 7.499], [-5.783, 5.804, 7.518], [-1.951, 9.595, 7.564], [-1.908, 5.849, 7.629], [1.883, 5.881, 7.637], [-1.93, 3.775, 8.809], [-5.864, 7.771, 8.851], [1.84, 3.826, 8.889], [-9.709, 3.9, 8.865], [-5.793, 3.862, 8.915], [1.875, 7.904, 8.953], [-1.876, 7.758, 9.074], [-3.8, 3.017, 10.041], [-0.089, 3.056, 10.105], [-7.816, 7.639, 10.194], [-7.795, 3.727, 10.219], [-3.951, 7.602, 10.268], [-0.018, 0.448, 10.225], [0.066, 8.222, 10.524], [-4.854, 5.233, 10.995], [-7.528, 5.78, 11.772], [-4.083, 9.352, 12.056], [1.11, 5.77, 12.107], [-6.518, 10.58, 12.113], [-2.581, 5.112, 12.234], [-1.673, 1.045, 12.241], [-0.48, 3.493, 12.507], [-3.798, 2.652, 12.532], [-8.061, 8.446, 12.533], [-6.377, 3.588, 12.641], [-1.644, 8.177, 12.663], [-5.56, 7.292, 12.837], [-9.723, 6.3, 12.964], [-8.739, 3.92, 14.011], [2.817, 6.84, 14.053], [-4.604, 4.99, 14.08], [-0.783, 5.93, 14.112], [-3.918, 2.638, 15.355], [-4.035, 9.456, 15.366], [-0.163, 3.625, 15.395], [-7.898, 8.473, 15.362], [-1.59, 8.205, 15.535], [-5.409, 7.166, 15.668], [-1.489, 1.352, 15.75], [-9.303, 6.167, 15.687], [0.861, 6.924, 15.917], [-2.934, 5.921, 15.932], [-10.771, 3.874, 15.809], [-6.872, 4.936, 15.89], [-2.263, 3.63, 17.233], [-6.11, 2.707, 17.155], [1.65, 4.6, 17.178], [-6.068, 9.422, 17.221], [-1.528, 8.181, 18.39], [-5.298, 7.151, 18.441], [-1.459, 1.387, 18.514], [-9.17, 6.171, 18.437], [-2.875, 5.914, 18.719], [-6.754, 4.933, 18.769], [0.898, 6.888, 18.633], [-10.683, 3.972, 18.576], [-0.416, 4.529, 18.98], [-4.36, 3.661, 19.022], [-8.25, 9.51, 19.01], [-4.335, 10.422, 19.056]]}}], "notes_on_the_results": {"notes": ["in 1 of its 3 cells the two crystals have mixed, so the interface isn't abrupt: the barrier there is that of the mixed layer found, and not of the contact's own crystal and face, and the interface energy includes the heat of that reaction, as far as this thin cell and short search let it go", "the search could add or remove atoms at the chemical potentials given, as if from a reservoir, and the interface energy includes what that gained; had the two crystals been their only source, with pure elements left over, the same cells would give 1.47 J/m², or less if those elements reacted in turn"]}, "run_times": ["structure search with the learned potential PET-MAD, 3 runs (157 to 185 atoms): 720 to 867 s each on 16 vCPUs (AMD EPYC).", "r²SCAN relaxation in our DFT code, 3 runs (157 to 185 atoms): 179 to 379 s each on 16 vCPUs (AMD EPYC, Intel Xeon).", "r²SCAN single point in our DFT code (157 atoms): 345 s on 16 vCPUs (AMD EPYC).", "r²SCAN single point in our DFT code, 2 runs (175 to 185 atoms): 170 to 369 s each on 16 vCPUs (AMD EPYC, Intel Xeon)."]}